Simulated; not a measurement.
{"formula": "UCo2P2", "space_group": "P4/nmm", "property": "electric field gradients and quadrupole couplings", "method": {"name": "r²SCAN", "program": "dft", "known_error": "In our tests on 74 crystals, none a known magnet or with a U, 83 quadrupole couplings lay typically 10% from the measured ones, but small ones can be far off, and in four salts with nearly degenerate d orbitals Fe's Mössbauer splittings were mostly 1.6 to 3 times too large."}, "notes": ["The gradients are for atoms at rest. Vzz is the tensor's principal value of largest size. A coupling is the size of eQVzz/h, for the isotope's tabulated quadrupole moment Q (Stone, IAEA, INDC(NDS)-0833, 2021). A site's number counts its element's sites in the structure's order.", "Spin–orbit coupling is left out, which can move the gradients at and beside U. In our tests it moved some heavy elements' by next to nothing, and Bi's in Bi₂Se₃ by over half.", "The gradients are those of the magnetic state, whose order, uneven filling of the orbitals or slight distortion can give a site a gradient or an asymmetry that the structure's symmetry forbids. Where it makes a site's atoms differ, the largest is given. An NQR line leaves out the hyperfine field of that order, which would split it.", "The remaining notes are on the crystal's structure and ground state.", "A partly filled 5f shell has several states in r²SCAN, and a calculation can end in one that is up to 0.1 eV per atom above the lowest, with another gap and another ranking of the magnetic orders. In our tests, r²SCAN's volumes for metals with moments on uranium ran from 4% too small to 7% too large.", "DFT can miss strong correlation in the 5f bands of uranium, so the real states at the Fermi level may be quite different.", "r²SCAN can give a metal moments that are too large, or that the real one lacks, and can choose the wrong order."], "caution": "Some of these results are doubtful; see the notes after them.", "structure": {"origin_choice": 2, "cell": {"a": 3.979, "c": 8.792}, "sites": [["U", "2c", 0.25, 0.25, 0.249], ["Co", "2a", 0.75, 0.25, 0], ["Co", "2c", 0.25, 0.25, 0.6098], ["P", "2b", 0.75, 0.25, 0.5], ["P", "2c", 0.25, 0.25, 0.8643]], "relaxed_in": "r²SCAN", "starting_structure": "a calculated one from the Materials Project"}, "values": {"sites": {"U": {"Vzz_1e21_V_per_m2": null}, "Co1": {"Vzz_1e21_V_per_m2": -3.94, "asymmetry": 0.0, "Vzz_axis": "along c", "isotope": "59Co", "quadrupole_coupling_size_MHz": 40.0, "highest_NQR_line_MHz": 8.58}, "Co2": {"Vzz_1e21_V_per_m2": -2.71, "asymmetry": 0.0, "Vzz_axis": "along c (towards a neighbouring P)", "isotope": "59Co", "quadrupole_coupling_size_MHz": 27.5, "highest_NQR_line_MHz": 5.9}, "P1": {"Vzz_1e21_V_per_m2": -3.57, "asymmetry": 0.0}, "P2": {"Vzz_1e21_V_per_m2": 0.29, "asymmetry": 0.0}}}, "ground_state": {"method": "r²SCAN", "program": "dft", "energy_above_hull_meV_per_atom": 0, "magnetic_order": "antiferromagnetic", "kind_of_order_is_decided_in_this_method": false}, "notes_on_the_results": {"notes": ["In 10²¹ V/m², Vzz comes out as −6.41 (asymmetry 0.00) at U. That isn't given as a value, since the f shell may be partly filled, and this calculation can't be relied on for which of its orbitals are filled.", "By Löwdin's projections, Co1's d orbitals hold 7.88 electrons, and dxy + dx²−y² − (dxz + dyz)/2 − dz² is −0.08, with z along the axis of Vzz; Co2's d orbitals hold 8.00 electrons, and dxy + dx²−y² − (dxz + dyz)/2 − dz² is −0.12, with z along the axis of Vzz. These counts move charge from anions to cations, so they compare only between sites with like neighbours, and to about 0.03 electron. A positive imbalance makes Vzz more positive, but uneven p orbitals, which aren't counted, often outweigh it.", "At P1 and P2, a coarser mesh of k-points may change the gradient by up to a quarter, or by 0.04 × 10²¹ V/m² where it is small.", "The remaining notes are on the crystal's structure and ground state.", "The ground state's moments on uranium are the spins alone, without the orbital moments that spin–orbit coupling brings. The real moments on uranium, and their order, may be quite different, and in many such metals they vanish.", "The magnetic order is undecided, since the lowest states are too close to rank with confidence."]}, "run_times": {"this_property": ["r²SCAN single point with electric field gradients, 2 runs (20 atoms, spin-polarised): 1.7 min (324 k-points) and 3.0 min (676 k-points) on 16 vCPUs (AMD EPYC).", "r²SCAN single point (20 atoms, 324 k-points, spin-polarised): 77 s on 16 vCPUs (AMD EPYC).", "Together these used 95 vCPU-minutes."]}}